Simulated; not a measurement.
{"formula": "Fe6Ti4O15", "space_group": "P-1", "property": "band gap", "method": {"name": "HSE06, without phonons or spin–orbit coupling", "program": "dft", "known_error": "In our tests on 44 magnetic insulators of 3d metals, HSE06 missed the measured gap, mostly an edge of absorption, by 0.7 eV on average, and was usually too wide."}, "notes": ["The least direct gap is taken within one spin.", "HSE06's band edges were sought on its k-mesh, at points where the ground state's bands lie at or near their edges, and where its own levels pointed to a narrower gap. So a place that symmetry doesn't fix is usually taken from those bands, and is only rough.", "Coordinates of k are in the reciprocal axes of the conventional cell.", "The remaining notes are on the crystal's structure and ground state.", "r²SCAN+U can choose the wrong magnetic order, or give one to a crystal that really has none."], "caution": "The crystal's structure or ground state is in some doubt; see the notes after the results.", "structure": {"cell": {"a": 7.466, "b": 8.829, "c": 9.115, "alpha": 80.38, "beta": 71.73, "gamma": 67.22}, "sites": [["Fe", "2i", 0.033, 0.1627, 0.4767], ["Fe", "2i", 0.161, 0.2408, 0.7271], ["Fe", "2i", 0.2436, 0.5553, 0.6726], ["Fe", "2i", 0.3419, 0.7559, 0.2726], ["Fe", "2i", 0.3602, 0.6453, 0.9272], ["Fe", "2i", 0.4373, 0.9582, 0.8721], ["Ti", "2i", 0.0701, 0.0392, 0.1272], ["Ti", "2i", 0.1382, 0.3563, 0.0757], ["Ti", "2i", 0.2613, 0.4417, 0.3241], ["Ti", "2i", 0.4611, 0.8414, 0.5219], ["O", "2i", 0.0109, 0.2152, 0.2468], ["O", "2i", 0.0278, 0.5082, 0.2592], ["O", "2i", 0.03, 0.8699, 0.2697], ["O", "2i", 0.1677, 0.5349, 0.9322], ["O", "2i", 0.1731, 0.8795, 0.941], ["O", "2i", 0.1866, 0.1894, 0.9531], ["O", "2i", 0.2203, 0.6062, 0.4447], ["O", "2i", 0.223, 0.9094, 0.4647], ["O", "2i", 0.2334, 0.2688, 0.4675], ["O", "2i", 0.3627, 0.9345, 0.1199], ["O", "2i", 0.3781, 0.2901, 0.1339], ["O", "2i", 0.3953, 0.5816, 0.1371], ["O", "2i", 0.4198, 0.0087, 0.6485], ["O", "2i", 0.4139, 0.314, 0.658], ["O", "2i", 0.4335, 0.6741, 0.6815]], "relaxed_in": "r²SCAN+U (U = 2.5 eV on Fe and 1.4 eV on Ti)", "starting_structure": "a calculated one from the Materials Project"}, "values": {"band_gap_eV": 1.32, "gap_type": "indirect, but nearly direct", "valence_top_at": "zone-boundary point k = (0.5, 0.5, 0)", "conduction_bottom_at": "near k = (0.5, 0.11, 0.35)", "least_direct_gap_eV": 1.34, "least_direct_gap_at": "near k = (0.51, 0.44, 0.25)", "sizes_of_the_largest_moments_within_atomic_spheres_μB": {"Fe": 3.96, "O": 0.12}}, "ground_state": {"method": "r²SCAN+U", "program": "dft", "energy_above_hull_meV_per_atom": 13, "band_gap_eV": 0.82, "magnetic_order": "ferrimagnetic", "kind_of_order_is_decided_in_this_method": false}, "notes_on_the_results": {"notes": ["Both edges belong to the minority spin.", "The remaining notes are on the crystal's structure and ground state.", "The magnetic order is undecided, since the lowest states are too close to rank with confidence."]}, "run_times": {"this_property": ["HSE06 single point with band energies, 2 runs (50 atoms, 18 k-points, bands at 8 k-points, spin-polarised): 3.4 to 4.5 min each on 32 vCPUs (AMD EPYC).", "PBEsol+U single point, 2 runs (50 atoms, 8 k-points, spin-polarised): 26 to 56 s each on 4 vCPUs.", "PBEsol+U search for the lowest filling of the orbitals (50 atoms, 8 k-points, spin-polarised, light settings): 6.6 min on 16 vCPUs (AMD EPYC).", "Together these used 6.0 vCPU-hours."]}}